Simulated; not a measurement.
{"material": "amorphous Si₇₅P₁₄Al₁₁ oxide", "family": "silicate glasses and oxynitrides", "design": {"base": "Si", "second": "P", "second_percent": 14, "third": "Al", "third_percent": 11, "fourth": null, "fourth_percent": 0, "nitrogen": 0}, "nominal_atomic_percent": {"Al": 3.65, "O": 66.83, "P": 4.64, "Si": 24.88}, "method": "One cell of this glass, which learned potentials quenched from the melt and DFT then relaxed. One cell's values scatter about the glass's. Springs kept the hot anions from pairing. So fast a quench leaves more disorder than a real glass has, and the composition may really crystallise or unmix. VASP then calculated the cells in r²SCAN+rVV10 at one k-point, without spin. A cell counts as relaxed if no force is over 0.15 eV/Å. A learned potential proposes how the ions follow a strain or a field, and directions in which it slides are pinned. That can leave one cell's modulus a fifth too high. The moduli are Voigt's averages, an upper bound. Neighbours are counted within 1.32 times the cation's usual distance to its three nearest anions, and their means are over the cations. The mean bond length averages each kind of bond's median. The formation energy is from the elements' crystals and molecules, whose runs had their own cutoff and k-meshes, with no correction. The electrons' responses are plain r²SCAN's. The spectrum is of independent electrons on a finer mesh, with the empty bands raised by HSE06's shift. Tauc's line is fitted where α is 30,000 to 200,000 per cm, and no gap is given where it ends well below the cells' lowest transitions. The index is at 633 nm, from ε∞ in a finite field, with that spectrum's dispersion.", "check_against_measurements": {"summary": "Against measurements on dense films and bulk glasses of oxides and oxynitrides, this method's mean error, and its root-mean-square error in a change, were: density 1% low and 5% (45 cases); Young's modulus 18% low and 21% (29 cases); index 1% high and 3% (34 cases); dielectric constant κ 3% low and 37% (76 cases); Tauc gap 13% low and 23% (31 cases, and 1 with no value). Over amorphous materials of all sorts, they were 1% high and 2% for 50 bond lengths, and 1% high and 13% for 53 coordination numbers. No formation energy or thermal conductivity was compared.", "properties": {"density": {"bar": "met", "least_change_taken_as_resolved": "12%"}, "Young's modulus": {"bar": "missed, with an error in a change of 21% (23% among films), against a bar of 11% and 64% for predicting no change", "least_change_taken_as_resolved": "26%"}, "refractive index": {"bar": "missed, with an error in a change of 4.1% among films, against a bar of 3.5% and 19% for predicting no change", "least_change_taken_as_resolved": "7%"}, "dielectric constant κ": {"bar": "missed, with an error in a change of 37% (45% among films), against a bar of 15% and 90% for predicting no change", "least_change_taken_as_resolved": "45%"}, "Tauc gap": {"bar": "missed, with an error in a change of 23%, against a bar of 9% and 39% for predicting no change", "least_change_taken_as_resolved": "26%"}, "mean bond length": {"bar": "missed, with an error in a change of 2.7% among films, against a bar of 2% and 22% for predicting no change", "least_change_taken_as_resolved": "4%"}, "mean coordination number": {"bar": "missed, with an error in a change of 13% (15% among films), against a bar of 10% and 69% for predicting no change", "least_change_taken_as_resolved": "17%"}}}, "atoms_in_the_cell": {"Al": 4, "O": 66, "P": 4, "Si": 25}, "density_g_per_cm3": 2.257, "youngs_modulus_gpa": 68.503, "mean_coordination": 4.0, "mean_bond_length_angstrom": 1.625, "formation_energy_ev_per_atom": -2.889, "static_dielectric_constant": 4.093, "refractive_index": 1.47, "tauc_gap_ev": 7.403, "bulk_modulus_gpa": 42.244, "shear_modulus_gpa": 27.853, "electronic_dielectric_constant": 2.139, "hse06_gap_between_levels_at_gamma_ev": 5.642, "failures": [], "structure_from_the_learned_potential": {"cubic_cell_side_angstrom": 11.363, "positions_angstrom": {"Al": [[1.88, 8.203, 4.721], [9.014, 6.627, 10.93], [0.997, 3.911, 4.494], [4.875, 11.258, 0.923]], "O": [[6.858, 5.558, 2.001], [3.398, 0.623, 0.515], [11.133, 5.806, 7.616], [3.561, 9.313, 1.494], [6.376, 4.249, 5.112], [8.915, 4.451, 3.14], [8.963, 5.059, 0.475], [10.957, 9.67, 1.574], [5.123, 2.375, 2.838], [6.001, 1.258, 0.795], [0.772, 2.142, 8.388], [11.259, 8.15, 8.618], [7.301, 3.124, 1.626], [4.109, 7.828, 10.425], [2.958, 2.028, 9.694], [2.667, 4.436, 4.253], [4.783, 8.643, 3.818], [9.625, 9.409, 4.923], [2.812, 8.102, 6.202], [9.48, 7.632, 6.783], [2.987, 1.574, 7.067], [6.338, 6.969, 5.121], [2.228, 9.375, 8.314], [7.78, 2.461, 6.508], [4.719, 11.155, 2.923], [2.463, 6.904, 3.62], [0.922, 1.014, 11.167], [5.662, 1.661, 5.185], [10.272, 7.733, 0.007], [9.99, 0.709, 1.111], [4.377, 5.417, 6.272], [6.979, 9.564, 4.76], [9.755, 0.985, 7.538], [5.166, 7.333, 1.262], [10.014, 3.511, 7.983], [8.21, 0.188, 5.462], [2.401, 9.666, 3.859], [10.564, 10.431, 10.522], [9.615, 4.706, 5.687], [0.296, 7.9, 5.191], [2.193, 6.871, 9.098], [9.131, 6.54, 9.201], [2.408, 3.059, 0.621], [1.205, 8.815, 10.758], [3.291, 10.515, 6.387], [5.53, 9.87, 0.137], [7.141, 8.011, 2.755], [0.994, 0.481, 5.676], [4.995, 3.637, 0.753], [0.013, 5.106, 3.75], [3.077, 5.225, 1.915], [8.676, 10.688, 2.916], [10.089, 1.676, 9.994], [2.999, 3.952, 7.914], [5.421, 3.465, 7.372], [0.917, 2.359, 3.768], [4.635, 5.644, 8.677], [3.275, 1.059, 4.546], [4.669, 8.858, 7.743], [4.664, 5.693, 3.692], [9.422, 6.858, 4.243], [3.395, 5.232, 10.785], [0.691, 3.814, 6.205], [7.533, 7.367, 0.14], [10.119, 1.866, 5.132], [11.105, 0.041, 3.457]], "P": [[5.887, 2.594, 1.478], [3.344, 9.146, 7.196], [4.353, 4.595, 7.578], [3.142, 5.589, 3.409]], "Si": [[2.573, 0.517, 5.918], [11.049, 9.1, 0.031], [10.728, 4.457, 6.855], [3.447, 4.26, 0.671], [6.337, 2.902, 6.015], [8.138, 4.606, 1.748], [2.392, 1.62, 11.182], [9.847, 5.29, 4.175], [10.5, 2.074, 8.491], [4.727, 1.193, 3.928], [6.754, 7.086, 1.476], [10.183, 7.029, 8.115], [3.59, 6.46, 9.761], [4.613, 8.579, 0.409], [10.079, 7.918, 5.303], [5.52, 5.608, 5.065], [3.769, 9.642, 3.076], [6.328, 8.267, 4.113], [8.983, 1.385, 6.172], [10.164, 10.918, 2.255], [8.39, 10.295, 4.477], [2.34, 2.408, 8.259], [0.108, 1.204, 4.485], [1.365, 8.299, 9.22], [10.718, 0.603, 11.028]]}}, "structure_relaxed_by_dft": {"cubic_cell_side_angstrom": 11.355, "positions_angstrom": {"Al": [[1.868, 8.194, 4.702], [9.024, 6.614, 10.936], [1.015, 3.893, 4.49], [4.881, 11.251, 0.911]], "O": [[6.867, 5.565, 2.026], [3.397, 0.607, 0.515], [11.145, 5.806, 7.613], [3.545, 9.29, 1.487], [6.374, 4.261, 5.106], [8.914, 4.424, 3.147], [8.965, 5.05, 0.482], [10.935, 9.659, 1.583], [5.116, 2.374, 2.827], [5.988, 1.272, 0.781], [0.778, 2.127, 8.389], [11.242, 8.154, 8.608], [7.282, 3.13, 1.629], [4.098, 7.812, 10.42], [2.964, 2.039, 9.696], [2.675, 4.428, 4.236], [4.76, 8.641, 3.811], [9.584, 9.392, 4.922], [2.789, 8.101, 6.186], [9.469, 7.598, 6.767], [2.991, 1.573, 7.064], [6.318, 6.987, 5.136], [2.216, 9.373, 8.291], [7.787, 2.481, 6.501], [4.715, 11.148, 2.91], [2.458, 6.893, 3.622], [0.924, 1.003, 11.155], [5.668, 1.676, 5.176], [10.295, 7.708, 0.012], [9.989, 0.718, 1.12], [4.358, 5.41, 6.254], [6.945, 9.588, 4.763], [9.756, 0.988, 7.524], [5.172, 7.322, 1.258], [10.025, 3.512, 7.983], [8.212, 0.213, 5.441], [2.382, 9.664, 3.851], [10.551, 10.419, 10.525], [9.621, 4.708, 5.69], [0.282, 7.888, 5.171], [2.178, 6.868, 9.079], [9.139, 6.53, 9.206], [2.408, 3.045, 0.642], [1.214, 8.821, 10.746], [3.307, 10.5, 6.389], [5.532, 9.853, 0.144], [7.129, 8.021, 2.77], [0.999, 0.467, 5.681], [4.989, 3.647, 0.75], [0.022, 5.082, 3.748], [3.075, 5.23, 1.91], [8.65, 10.683, 2.909], [10.076, 1.671, 9.99], [2.994, 3.952, 7.901], [5.414, 3.476, 7.362], [0.946, 2.338, 3.77], [4.622, 5.643, 8.657], [3.284, 1.053, 4.55], [4.644, 8.803, 7.738], [4.662, 5.699, 3.683], [9.41, 6.841, 4.219], [3.375, 5.218, 10.76], [0.707, 3.805, 6.201], [7.561, 7.369, 0.168], [10.128, 1.886, 5.128], [11.077, 0.03, 3.472]], "P": [[5.873, 2.602, 1.47], [3.336, 9.127, 7.183], [4.34, 4.597, 7.563], [3.143, 5.587, 3.401]], "Si": [[2.582, 0.508, 5.921], [11.05, 9.091, 0.038], [10.739, 4.455, 6.853], [3.435, 4.26, 0.666], [6.34, 2.915, 6.013], [8.135, 4.598, 1.757], [2.394, 1.614, 11.181], [9.847, 5.274, 4.169], [10.501, 2.067, 8.489], [4.732, 1.191, 3.922], [6.759, 7.09, 1.491], [10.178, 7.02, 8.107], [3.576, 6.452, 9.744], [4.605, 8.565, 0.408], [10.057, 7.904, 5.287], [5.512, 5.618, 5.061], [3.751, 9.639, 3.063], [6.304, 8.28, 4.124], [8.985, 1.403, 6.162], [10.145, 10.912, 2.259], [8.365, 10.3, 4.474], [2.343, 2.406, 8.257], [0.118, 1.195, 4.489], [1.361, 8.301, 9.206], [10.71, 0.604, 11.025]]}}, "run_times": ["melt and quench on the learned potential PET-MAD-S 1.6 (with VASP's single points, to correct its pressure), 6 runs (96 to 100 atoms): 5,030 to 7,304 s each on 4 vCPUs (AMD EPYC).", "r²SCAN+rVV10 relaxation in VASP, 6 runs (96 to 100 atoms): 209 to 1,315 s each on 16 vCPUs (AMD EPYC, Intel Xeon).", "r²SCAN response to a field in VASP, 4 runs (97 to 100 atoms): 619 to 1,180 s each on 16 vCPUs (Intel Xeon).", "r²SCAN+rVV10 force constants in VASP, 4 runs (97 to 100 atoms): 394 to 882 s each on 16 vCPUs (AMD EPYC, Intel Xeon).", "r²SCAN+rVV10 elastic constants in VASP, 6 runs (96 to 100 atoms): 964 to 3,169 s each on 16 vCPUs (AMD EPYC).", "HSE06 levels in VASP, 4 runs (97 to 100 atoms): 166 to 220 s each on 16 vCPUs (AMD EPYC, Intel Xeon).", "r²SCAN optical spectrum in VASP, 4 runs (97 to 100 atoms): 355 to 801 s each on 16 vCPUs (AMD EPYC, Intel Xeon).", "r²SCAN response to a field in VASP (again, by damped steps, as the Born charges had missed their sum rule) (97 atoms): 1,945 s on 16 vCPUs (AMD EPYC)."]}